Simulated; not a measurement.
{"formula": "NaBH4", "space_group": "P4_2/nmc", "property": "the elastic constants, and the bulk, shear and Young's moduli, in a hybrid", "method": {"name": "small strains in a hybrid, starting from the crystal as relaxed in HSEsol", "program": "dft", "run_in": "HSEsol", "as_run": ["The DFT code strained the relaxed crystal in HSEsol. Its stresses are corrected for a coarse k-mesh by runs of r²SCAN."], "by_quantity": ["elastic constant C₁₁, elastic constant C₁₂, elastic constant C₁₃, elastic constant C₃₃, elastic constant C₄₄, elastic constant C₆₆: HSEsol; in the model cell's axes, which needn't be the real crystal's"], "in_general": "The crystal is strained slightly along each independent direction, in the hybrid that relaxed it and its own magnetic order. Each cell's atoms are relaxed on a coarse k-mesh, and r²SCAN's change of stress on a fine one corrects for that, except in a magnetic or correlated insulator, or where a strain nearly closes r²SCAN's gap. The moduli are Hill's means at 0 K. The DFT code relaxes the crystal and each strained cell's atoms, and gives the stresses. Our own scripts combine them and fit the constants.", "caveats": ["At room temperature it is cubic, with its BH₄ ions oriented at random. This is the ordered tetragonal form that it takes when cold."]}, "notes": ["The DFT code strained the relaxed crystal in HSEsol. Its stresses are corrected for a coarse k-mesh by runs of r²SCAN."], "structure": {"origin_choice": 2, "cell": {"a": 4.267, "c": 5.781}, "sites": [["Na", "2a", 0.75, 0.25, 0.75], ["B", "2b", 0.75, 0.25, 0.25], ["H", "8g", 0.25, 0.5153, 0.6288]], "relaxed_in": "HSEsol", "starting_structure": "a calculated one from the Materials Project"}, "values": {"bulk_modulus_in_GPa": 22, "shear_modulus_in_GPa": 12, "Young's_modulus_in_GPa": 30}, "notes_on_the_results": {"notes": ["Elastic constants in GPa (atoms relaxed under strains of about 1%, x along a and y in the plane of a and b): C₁₁ = 43.9, C₁₂ = 8.3, C₁₃ = 12.5, C₃₃ = 47.4, C₄₄ = 9.8, C₆₆ = 8.7.", "A polycrystal, by Hill's mean: bulk modulus 22.3 GPa, shear modulus 12.0 GPa, Young's modulus 30.4 GPa, Poisson's ratio 0.27.", "Held at HSEsol's lattice and not its own, and with its atoms relaxed, r²SCAN gives a bulk modulus of 23.9 GPa and a shear modulus of 13.0 GPa."]}, "run_times": {"this_calculation": ["r²SCAN relaxation in a fixed cell for the elastic constants (12 atoms, 245 k-points, 3 steps): 7 s on 4 vCPUs (AMD EPYC).", "r²SCAN relaxation in a fixed cell for the elastic constants, 4 runs (12 atoms, 245 k-points): from 6 s (3 steps) to 12 s (5 steps) on 16 vCPUs (Intel Xeon), summing to 35 s.", "HSEsol relaxation in a fixed cell for the elastic constants, 4 runs (12 atoms, 32 k-points): from 8 s (1 step) to 21 s (2 steps) on 16 vCPUs, summing to 55 s.", "r²SCAN single point for the elastic constants, 8 runs (12 atoms): from 4 s (32 k-points) to 9 s (245 k-points) on 4 vCPUs (AMD EPYC), summing to 55 s.", "Together these used 28 vCPU-minutes."]}}